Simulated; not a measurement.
{"reaction": "AlMe2(iBu) → AlHMe2 + Me2C=CH2", "what": "β-Hydride elimination from iBu in isobutyldimethylaluminium, in the gas", "ligands": {"Me": "methyl", "iBu": "isobutyl"}, "about": "Each species is calculated as one uncharged molecule in vacuum, in its lowest form found, whatever its form in a real solid, liquid or vapour. Molecules are chosen to fill series, and some have never been made.", "series": ["β-Hydride elimination from iBu in MMe2(iBu), in the gas", "β-Hydride elimination from X in AlMe2X, in the gas", "β-Hydride elimination from iBu in Al(iBu)Z2, in the gas"], "method": {"program": "The DFT code, in Gaussian basis sets, with all electrons and scalar relativity (X2C).", "structures": "Shapes, conformers and spins were searched with the learned potential OrbMol-v2. The lowest few of each spin were then relaxed in PBE0-D3(BJ), which also gave the harmonic vibrations. That used x2c-TZVPPall on C and H, and the energies' basis on other atoms.", "energies": "Single points on those structures, each with a search for lower electronic states, in x2c-TZVPPall (quadruple zeta from K on) with added diffuse functions, and with no counterpoise correction. Open shells are unrestricted, and so is a singlet where that lowers it. Each species has the spin that is lowest in ωB97M-V, which is the main method. ωB97M(2) is a double hybrid.", "CCSD(T)": "On restricted Hartree–Fock orbitals, in x2c-TZVPPall, plus MP2's change on going to x2c-QZVPPall with added diffuse functions. Hf to Hg instead have cc-pwCVTZ-PP and cc-pwCVQZ-PP, with core potentials. The valence is correlated, with any shells just under it, and the rest is frozen. It isn't extrapolated to a complete basis.", "thermal_terms": "An ideal gas at 1 bar, of rigid rotors with PBE0-D3(BJ)'s unscaled harmonic vibrations. The entropy of modes under about 100 cm⁻¹ is damped by Grimme's formula. Only one conformer counts, so entropies and free energies of floppy molecules are rough. All the methods share these terms, and the spin–orbit shift.", "charges_and_bond_orders": "Intrinsic charges and spin populations come from the DFT code's own form of intrinsic atomic orbitals, and bond orders are Wiberg–Mayer indices in similar orbitals.", "spin_orbit_coupling": "Only degenerate radicals' first-order lowering is counted, from their PBE0 orbitals, or for a free atom from the DFT code's built-in PBE atom."}, "check_against_measurements": "This kind of step is unchecked, as the check had no such case. On 16 measured enthalpies of reductive elimination (of H2, CH4, SiH4 or a halogen, mostly from groups 13 and 14), ωB97M-V is off by a mean of 11 kJ/mol (3.7%), and passes the marks that were set beforehand.", "check_of_the_search": "Of 139 random reactions that were searched again, with 2.5 times the effort and other random starts, 0 of 263 species and 2 of 32 saddles came out over 4 kJ/mol lower. The largest fall in a barrier was 41 kJ/mol (13%). The reaction enthalpies moved by a mean of 0.1 kJ/mol (0.04%). That leaves out 1 whose repeat hadn't ended.", "products_less_reactants": {"enthalpy_at_298_K_kJ_per_mol": {"ωB97M-V": 104.4, "PBE0-D3(BJ)": 112.6, "r²SCAN-D4": 105.2, "ωB97M(2)": 104.0, "CCSD(T)": 101.4}, "agreement": "The 5 values agree on its sign. They span 11 kJ/mol, or 11% of ωB97M-V's.", "its_parts_kJ_per_mol": {"ωB97M-V electronic energy": 120.5, "spin–orbit shift": 0.0, "PBE0-D3(BJ) zero-point energy": -17.6, "heating to 298 K": 1.4}, "PBE0-D3(BJ)_entropy_at_298_K_J_per_mol_K": 158, "ωB97M-V_Gibbs_energy_at_1_bar_kJ_per_mol": {"298 K": 57, "500 K": 23, "700 K": -11}, "D3(BJ)_dispersion's_part_of_PBE0's_value_kJ_per_mol": 12.3}, "barrier": {"path": "One step, in the reactant's spin, in which a hydrogen moves from the ligand's β carbon to the centre, through a four-membered ring. No other mechanism was searched, and one may be faster.", "search": "It's the lowest found in 16 tries with the learned potential OrbMol-v2, refined in PBE0-D3(BJ). Only the potential's own saddle, which lies close by, was followed downhill to both sides.", "check_against_measurements": "A check on 9 measured activation energies (of β-hydride elimination from alkyls of B, Al and Ga, and of the decay of SiH4, Si2H6 and GeH4) missed its marks, as only 5 gave a saddle in PBE0. With ωB97M-V added for such saddles, 9 of the same cases give one, and ωB97M-V is off by a mean of 10 kJ/mol (6.3%), and most on Si2H6, whose saddle lies under its products. Its changes between like molecules are 83% off, and too few are clear for a verdict.", "from_the_separate_reactants_to_the_saddle_without_tunnelling": {"enthalpy_at_298_K_kJ_per_mol": {"ωB97M-V": 105.2, "PBE0-D3(BJ)": 97.8, "r²SCAN-D4": 85.7, "ωB97M(2)": 108.8, "CCSD(T)": 108.9}, "agreement": "The 5 values agree on its sign. They span 23 kJ/mol, or 22% of ωB97M-V's.", "its_parts_kJ_per_mol": {"ωB97M-V electronic energy": 117.5, "spin–orbit shift": 0.0, "PBE0-D3(BJ) zero-point energy": -9.8, "heating to 298 K": -2.5}, "PBE0-D3(BJ)_entropy_at_298_K_J_per_mol_K": -29, "ωB97M-V_Gibbs_energy_at_1_bar_kJ_per_mol": {"298 K": 114, "500 K": 117, "700 K": 120}, "D3(BJ)_dispersion's_part_of_PBE0's_value_kJ_per_mol": -3.3}, "saddle_in_PBE0-D3(BJ)": {"imaginary_wavenumber_cm⁻¹": 611, "breaking": [{"bond": "C–H", "length_Å": 1.746, "order": 0.25}, {"bond": "Al–C", "length_Å": 2.119, "order": 0.45}], "forming": [{"bond": "Al–H", "length_Å": 1.668, "order": 0.54}], "moving_hydrogen's_intrinsic_charge_e": -0.18, "centre's_intrinsic_charge_e": 0.96, "atoms_Å": "Al 0.000 0.000 0.000; C 0.728 -1.098 -1.458; H -0.061 -1.679 -1.943; H 1.192 -0.475 -2.228; H 1.487 -1.803 -1.111; C -1.372 1.395 -0.187; H -1.047 2.179 -0.876; H -1.608 1.879 0.765; H -2.303 0.980 -0.582; C 0.414 0.518 3.171; C 0.631 -0.572 2.165; C 1.942 -1.296 2.247; C -0.485 -1.246 1.643; H -0.473 1.106 2.938; H 0.258 0.046 4.147; H 1.274 1.183 3.240; H 1.240 0.548 0.972; H 2.096 -1.943 1.384; H 1.921 -1.928 3.140; H 2.782 -0.606 2.328; H -1.473 -0.952 1.977; H -0.364 -2.269 1.306"}}, "rates": {"method": "Transition-state theory for this one path, with no tunnelling or recrossing. It's capped where the step or its reverse would outrun the collisions of hard spheres 5 Å across. It's the forward rate alone, in the high-pressure limit, so a small molecule at a reactor's pressure can be far slower, and a surface far faster. The rates aren't checked against measurements, and an error of 10 kJ/mol changes one 8-fold at 300 °C. The methods share their entropies, whose error can be tenfold too, and isn't in the spread.", "200 °C": {"log10_of_the_rate_per_s": {"ωB97M-V": 0.1, "PBE0-D3(BJ)": 0.9, "r²SCAN-D4": 2.3, "ωB97M(2)": -0.3, "CCSD(T)": -0.3}, "spread_across_methods_in_powers_of_ten": 2.6, "in_ωB97M-V": {"set_by": "the saddle", "ΔH_kJ_per_mol": 105, "log10_of_the_prefactor_of_exp(−ΔH/RT)_per_s": 11.7}}, "300 °C": {"log10_of_the_rate_per_s": {"ωB97M-V": 2.3, "PBE0-D3(BJ)": 3.0, "r²SCAN-D4": 4.1, "ωB97M(2)": 2.0, "CCSD(T)": 2.0}, "spread_across_methods_in_powers_of_ten": 2.1, "in_ωB97M-V": {"set_by": "the saddle", "ΔH_kJ_per_mol": 105, "log10_of_the_prefactor_of_exp(−ΔH/RT)_per_s": 11.8}}, "400 °C": {"log10_of_the_rate_per_s": {"ωB97M-V": 3.9, "PBE0-D3(BJ)": 4.5, "r²SCAN-D4": 5.4, "ωB97M(2)": 3.6, "CCSD(T)": 3.6}, "spread_across_methods_in_powers_of_ten": 1.8, "in_ωB97M-V": {"set_by": "the saddle", "ΔH_kJ_per_mol": 104, "log10_of_the_prefactor_of_exp(−ΔH/RT)_per_s": 12.0}}}, "species": [{"species": "AlMe2(iBu)", "name": "isobutyldimethylaluminium", "formula": "C6H15Al", "spin": "singlet", "starts_relaxed": {"by the learned potential": 32, "by DFT, until clearly higher": 3}, "in_PBE0-D3(BJ)": {"bonds_to_the_centre": [{"ligand": "Me", "count": 2, "distances_Å": {"Al–C": 1.959}, "bond_order": 0.82, "relaxed_force_constant_N_per_m": 223, "ligand's_intrinsic_charge_e": -0.39}, {"ligand": "iBu", "count": 1, "distances_Å": {"Al–C": 1.966}, "bond_order": 0.81, "relaxed_force_constant_N_per_m": 217, "ligand's_intrinsic_charge_e": -0.37}], "angles_degrees": {"C–Al–C": [119, 120, 121]}, "centre's_charge_e": {"intrinsic": 1.15, "Bader": 2.29}, "dipole_moment_D": 0.11, "highest_filled_level_eV": -7.1, "orbital_gap_eV": 6.68, "zero_point_energy_kJ_per_mol": 502.5, "entropy_at_298_K_J_per_mol_K": 448, "strongest_harmonic_infrared_bands_[cm⁻¹,km/mol]": [[696, 84], [715, 101], [751, 156], [3027, 71], [3112, 85]], "atoms_Å": "Al 0.000 0.000 0.000; C 1.290 0.259 -1.452; H 1.347 1.315 -1.738; H 2.302 -0.069 -1.203; H 0.977 -0.281 -2.351; C -1.867 0.527 -0.268; H -2.007 1.570 0.041; H -2.561 -0.069 0.330; H -2.178 0.467 -1.313; C 2.474 0.751 2.161; C 2.041 -0.704 2.051; C 2.382 -1.458 3.330; C 0.553 -0.800 1.709; H 2.308 1.293 1.224; H 1.908 1.261 2.947; H 3.535 0.841 2.406; H 2.614 -1.159 1.233; H 2.101 -2.511 3.252; H 1.839 -1.032 4.179; H 3.450 -1.408 3.556; H -0.038 -0.354 2.522; H 0.243 -1.856 1.693"}}, {"species": "AlHMe2", "name": "hydridodimethylaluminium (DMAH)", "formula": "C2H7Al", "spin": "singlet", "starts_relaxed": {"by the learned potential": 16, "by DFT, until clearly higher": 1}, "in_PBE0-D3(BJ)": {"bonds_to_the_centre": [{"ligand": "H", "count": 1, "distances_Å": {"Al–H": 1.593}, "bond_order": 0.9, "relaxed_force_constant_N_per_m": 203, "ligand's_intrinsic_charge_e": -0.25}, {"ligand": "Me", "count": 2, "distances_Å": {"Al–C": 1.953}, "bond_order": 0.84, "relaxed_force_constant_N_per_m": 229, "ligand's_intrinsic_charge_e": -0.39}], "angles_degrees": {"C–Al–C": [121], "C–Al–H": [119, 120]}, "centre's_charge_e": {"intrinsic": 1.03, "Bader": 2.27}, "dipole_moment_D": 0.67, "highest_filled_level_eV": -7.76, "orbital_gap_eV": 6.87, "zero_point_energy_kJ_per_mol": 201.6, "entropy_at_298_K_J_per_mol_K": 316, "strongest_harmonic_infrared_bands_[cm⁻¹,km/mol]": [[710, 130], [740, 80], [776, 264], [1216, 54], [1884, 245]], "atoms_Å": "Al 0.000 0.000 0.000; H -1.112 -0.915 -0.681; C -0.494 1.126 1.518; H -1.527 1.475 1.458; H 0.158 1.996 1.629; H -0.413 0.551 2.447; C 1.837 -0.031 -0.665; H 2.546 -0.225 0.146; H 2.001 -0.779 -1.443; H 2.112 0.944 -1.080"}}, {"species": "Me2C=CH2", "name": "isobutene", "formula": "C4H8", "smiles": "C=C(C)C", "spin": "singlet"}], "run_times": ["search over shapes, conformers and spins, with the learned potential OrbMol-v2, 3 runs (10 to 22 atoms): 14 to 114 s each on 4 vCPUs (AMD EPYC, Intel Xeon).", "PBE0-D3(BJ) relaxations and vibrations, in the DFT code (22 atoms): 200 s on 8 vCPUs (AMD EPYC).", "single points in four functionals, with PBE0's charges and bond orders, in the DFT code, 2 runs (22 atoms): 120 to 142 s each on 8 vCPUs (AMD EPYC).", "PBE0-D3(BJ) relaxations and vibrations, in the DFT code, 2 runs (10 to 12 atoms): 16 to 19 s each on 4 vCPUs (AMD EPYC).", "single points in four functionals, with PBE0's charges and bond orders, in the DFT code, 2 runs (10 to 12 atoms): 32 to 53 s each on 4 vCPUs (AMD EPYC).", "CCSD(T) in a triple-zeta basis, and MP2 in a quadruple-zeta one, in the DFT code, 2 runs (22 atoms): 326 to 401 s each on 16 vCPUs (AMD EPYC).", "CCSD(T) in a triple-zeta basis, and MP2 in a quadruple-zeta one, in the DFT code, 2 runs (10 to 12 atoms): 8 to 16 s each on 8 vCPUs (AMD EPYC).", "search for the saddle point, with the learned potential OrbMol-v2 (22 atoms): 252 s on 4 vCPUs (AMD EPYC).", "PBE0-D3(BJ) saddle search and vibrations, in the DFT code (22 atoms): 102 s on 8 vCPUs (AMD EPYC)."]}